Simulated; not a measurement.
{"material": "amorphous SiO₂/largely crystalline HfO₂ with an oxide layer of 50% Ta and 50% Zr, at 10.9×10¹⁴ cations/cm²", "family": "thinner and thicker dipole layers between amorphous silica and largely crystalline hafnia", "design": {"dopant": "Ta", "codopant": "Zr", "share": 50, "cations": 12}, "added_cations_1e14_per_cm2": {"Ta": 5.44, "Zr": 5.44}, "method": "Learned potentials made this structure. NEP89 quenched the two films, and PET-MAD relaxed them, and then, with every mass set to 25 u, melted the middle of the stack at 5000 K, held it at 3200 K for 4.5 ps, cooled it to 1400 K in 9 ps and then to 100 K, and relaxed it. r²SCAN at 500 eV (PAW, Γ point, dipole correction) then relaxed it for up to 12 steps, towards 0.12 eV/Å. Atoms tagged 0 stayed where the potentials put them, and those tagged 2 moved as one body. The undoped stacks' and crystalline oxides' values were calculated beforehand in the DFT code, with the same PAW files. A threshold shift is the vacuum step of a blank, which is the same stack with a layer of HfO₂, less this stack's. The blank's layer has as many cations as this one. What HSE06 adds to the blank is taken from a blank with eight. No cell was tested for whether bonds still join the silica to the hafnia.", "check_against_measurements": "At this dose the method failed its check. With La, Al and Y, mean shifts from the blank were 0.37 V off, where predicting no shift gives 0.29, though the three came out in the measured order. From the stack with no layer, which wasn't the check's zero, they were 0.20 V off. The measured values were interpolated or scaled from other doses, and the other elements and quantities are unchecked at this one. Measured with Ta alone, in other stacks: about +0.1 V from a cap of unknown dose (Sato et al., VLSI Symposium 2008). No measured shift was compared for Zr.", "limits": "There is no silicon channel, gate metal or fixed charge, and the layer was put at the interface by hand. The potentials have no explicit long-range electrostatics. PET-MAD's energies favour large dipoles more than r²SCAN's do, so it probably exaggerates differences between layers. The slab's free faces can set its gap. The melt's height is fixed by an assumed volume for each oxide, which the added thickness mostly repeats.", "note": "This is one small glass. Its step scatters from glass to glass by 0.6 to 1.2 V, depending on the layer, so only the mean of many is a prediction. A state's shares are as the DFT code divides it among the atoms, and another division would give other shares.", "zero_of_the_shifts": "The blank only adds HfO₂ to HfO₂, which should shift nothing, yet its vacuum step lies 0.41 ± 0.05 V from that of the stack with no layer, for an unknown cause. So the zero of these shifts is unsure by about that much, and those from the blank were mostly more negative than the measured ones. This layer's mean shift is negative from the blank and positive from the stack with no layer, so the calculation doesn't show which way it moves a threshold.", "threshold_shift_of_all_cells_V": {"mean": -0.177, "standard_error": 0.065, "cells": 128, "mean_from_the_stack_with_no_layer": 0.232}, "r2SCAN": {"vacuum_step_hafnia_less_silica_eV": -1.547, "slab_gap_eV": 3.749, "highest_filled_state_shares": {"Si": 0.0, "O": 0.95, "Hf": 0.04, "Ta": 0.01, "Zr": 0.0}, "lowest_empty_state_shares": {"Si": 0.01, "O": 0.37, "Hf": 0.01, "Ta": 0.55, "Zr": 0.06}, "threshold_shift_V": -0.058, "largest_force_left_eV_per_angstrom": 0.115, "dopants": {"Ta": {"effective_coordination_number": 4.89, "oxygen_bond_angstrom": 1.929, "share_of_its_oxygens_on_Si": 0.17, "share_of_its_oxygens_on_Hf": 0.48}, "Zr": {"effective_coordination_number": 4.96, "oxygen_bond_angstrom": 2.055, "share_of_its_oxygens_on_Si": 0.42, "share_of_its_oxygens_on_Hf": 0.35}}, "Si_O_Si_bridges": 39, "oxygens_on_one_Si": 18, "O_O_bonds": 0}, "structure_from_the_learned_potentials": {"cell_angstrom": [10.5, 10.5, 31.0], "elements": "Si Si Si O Si O Si O O O O Si Si Si Si O O Si O Si Si O O Si O Si O O Si O O Si O Si O Si Si O Si Si Si O O O O O O O O Si O O O O Si O O O O O O O O O O O O O O O O O O Hf Hf O O O O O O O O O Hf O O O O O O O O Hf O O O Hf O Hf O O Hf O Hf Hf Hf O O O Hf O O Hf Hf O O Hf O O Hf Hf O O O Hf Hf O O Hf Hf O Hf O O O O Hf Hf O O Hf O O O Ta O O O O Zr O Ta O Zr O Zr O O Zr O O O Zr O O O O O O Zr Ta O O O Ta O O O O Ta O Ta", "tags": "101111000111011101011101101001101000010001110000010101001001000001010111211112112111222122212111221211221122222222112222112121111211212112121221111111111111111111111111111111111111111", "positions_angstrom": [[2.98, 7.143, 11.238], [4.583, 10.281, 6.293], [5.668, 6.254, 11.26], [9.497, 0.008, 12.375], [0.851, 6.407, 16.311], [8.306, 3.853, 10.286], [7.96, 3.932, 8.679], [3.571, 0.845, 5.535], [2.392, 4.998, 7.797], [1.658, 0.273, 12.368], [5.995, 6.956, 9.834], [9.233, 4.78, 11.28], [2.43, 1.911, 6.052], [2.889, 10.258, 11.42], [4.44, 3.408, 10.505], [3.091, 0.647, 10.08], [4.439, 0.126, 7.896], [1.793, 4.506, 11.738], [9.932, 1.533, 7.551], [6.173, 8.315, 16.855], [8.336, 0.799, 11.555], [4.385, 6.962, 11.98], [4.771, 2.489, 9.074], [3.186, 8.248, 16.675], [5.357, 4.713, 10.785], [3.667, 1.329, 8.698], [3.226, 6.552, 9.763], [2.744, 3.464, 5.624], [8.448, 7.494, 6.85], [2.426, 2.408, 19.643], [2.079, 7.389, 15.856], [3.612, 7.319, 6.58], [9.116, 7.848, 13.205], [7.721, 10.218, 6.112], [0.664, 5.128, 5.931], [2.115, 6.365, 8.629], [6.062, 6.389, 8.319], [7.366, 7.584, 15.991], [2.249, 4.91, 6.172], [8.604, 1.15, 8.405], [9.87, 1.815, 5.948], [2.866, 3.873, 10.638], [10.302, 8.445, 10.554], [9.013, 6.236, 10.518], [9.361, 3.34, 5.61], [0.924, 1.578, 5.483], [7.606, 2.42, 8.22], [9.434, 7.773, 8.128], [8.337, 8.736, 5.81], [9.897, 7.208, 9.577], [4.711, 6.505, 7.458], [4.831, 2.433, 11.733], [7.852, 10.403, 7.724], [6.909, 0.06, 11.577], [9.651, 4.77, 6.354], [9.295, 4.494, 7.926], [0.678, 6.309, 9.264], [6.132, 10.405, 5.766], [3.072, 6.178, 5.524], [4.365, 1.468, 18.043], [4.128, 8.732, 5.994], [7.008, 7.414, 7.544], [8.808, 6.131, 6.02], [6.715, 4.896, 8.308], [2.352, 7.602, 7.59], [6.755, 7.957, 18.37], [8.712, 0.802, 5.368], [2.54, 8.698, 11.075], [2.51, 1.845, 7.679], [8.862, 0.979, 10.02], [6.791, 6.503, 12.371], [0.268, 4.217, 11.235], [8.64, 1.614, 25.558], [3.274, 6.618, 21.436], [8.431, 10.404, 21.362], [4.736, 3.381, 19.932], [4.634, 1.594, 21.863], [8.609, 3.365, 23.604], [9.773, 6.579, 15.828], [2.595, 8.694, 18.079], [0.955, 8.6, 25.632], [4.303, 8.528, 21.927], [10.119, 3.189, 19.962], [1.998, 4.868, 21.265], [4.764, 5.102, 24.088], [8.643, 8.606, 25.568], [8.607, 10.354, 23.612], [0.635, 6.882, 17.902], [5.884, 3.356, 23.792], [3.394, 1.607, 25.57], [8.612, 6.864, 23.603], [7.381, 1.75, 21.224], [0.639, 6.859, 23.803], [3.268, 3.253, 21.438], [4.669, 10.203, 20.001], [9.51, 5.295, 21.825], [3.395, 8.598, 25.558], [7.353, 6.856, 25.185], [2.028, 1.602, 21.879], [10.019, 5.11, 24.09], [9.584, 8.968, 17.596], [4.511, 5.048, 21.954], [7.348, 3.36, 25.184], [3.36, 6.836, 23.61], [8.733, 3.267, 21.484], [0.764, 1.303, 20.282], [10.02, 8.605, 24.101], [3.354, 10.359, 23.614], [3.355, 3.347, 23.605], [3.393, 5.093, 25.564], [10.02, 1.608, 24.097], [0.953, 1.608, 25.627], [0.95, 5.108, 25.622], [7.351, 10.358, 25.192], [3.393, 10.446, 21.542], [9.459, 7.254, 19.741], [0.632, 3.358, 23.806], [2.104, 10.354, 25.202], [6.204, 8.603, 25.616], [0.633, 10.355, 23.818], [0.716, 5.426, 19.61], [5.916, 8.543, 20.212], [6.198, 5.107, 25.614], [6.435, 5.215, 14.857], [8.64, 5.114, 25.555], [8.742, 6.895, 17.629], [5.843, 1.433, 19.7], [4.576, 6.831, 19.912], [7.561, 4.035, 20.072], [2.103, 6.85, 25.195], [0.841, 8.74, 19.145], [1.598, 7.189, 20.357], [4.763, 1.607, 24.094], [9.742, 8.569, 22.031], [6.201, 1.613, 25.617], [9.844, 1.541, 21.955], [6.993, 6.534, 20.68], [4.771, 8.602, 24.092], [8.502, 3.441, 18.291], [5.879, 10.357, 23.808], [9.869, 10.263, 20.033], [2.104, 3.354, 25.193], [5.885, 6.852, 23.794], [1.306, 8.591, 13.583], [2.165, 3.894, 13.165], [8.634, 7.077, 21.485], [8.833, 4.865, 12.862], [5.909, 9.901, 16.642], [8.772, 0.63, 15.416], [4.701, 4.76, 17.837], [5.815, 5.152, 19.534], [9.644, 5.071, 18.229], [8.684, 2.229, 14.574], [4.685, 7.615, 16.697], [6.038, 4.101, 16.397], [3.06, 1.388, 14.575], [7.867, 6.284, 13.985], [0.974, 0.259, 18.22], [3.399, 9.591, 15.633], [4.642, 0.916, 16.123], [0.754, 0.078, 15.437], [6.646, 2.558, 18.092], [4.097, 10.232, 12.533], [5.639, 1.046, 12.764], [1.796, 9.915, 20.547], [7.292, 8.678, 21.712], [1.349, 4.957, 15.84], [8.006, 2.002, 12.69], [8.085, 3.36, 15.959], [1.934, 2.556, 16.965], [1.891, 3.248, 15.03], [10.039, 0.188, 17.021], [9.285, 1.648, 17.854], [1.856, 6.167, 11.884], [4.242, 3.122, 16.068], [10.354, 8.851, 12.4], [7.204, 5.275, 17.806], [2.198, 4.756, 18.581], [10.466, 2.63, 14.537], [7.086, 10.278, 19.767], [3.282, 3.245, 18.049], [6.023, 1.484, 14.682], [2.112, 10.248, 14.282]]}, "structure_after_r2SCAN": {"cell_angstrom": [10.5, 10.5, 31.0], "elements": "Si Si Si O Si O Si O O O O Si Si Si Si O O Si O Si Si O O Si O Si O O Si O O Si O Si O Si Si O Si Si Si O O O O O O O O Si O O O O Si O O O O O O O O O O O O O O O O O O Hf Hf O O O O O O O O O Hf O O O O O O O O Hf O O O Hf O Hf O O Hf O Hf Hf Hf O O O Hf O O Hf Hf O O Hf O O Hf Hf O O O Hf Hf O O Hf Hf O Hf O O O O Hf Hf O O Hf O O O Ta O O O O Zr O Ta O Zr O Zr O O Zr O O O Zr O O O O O O Zr Ta O O O Ta O O O O Ta O Ta", "tags": "101111000111011101011101101001101000010001110000010101001001000001010111211112112111222122212111221211221122222222112222112121111211212112121221111111111111111111111111111111111111111", "positions_angstrom": [[2.966, 7.016, 11.212], [4.583, 10.281, 6.293], [5.66, 6.227, 11.253], [9.291, -0.01, 12.419], [0.795, 6.022, 15.984], [8.275, 3.816, 10.27], [7.96, 3.932, 8.679], [3.571, 0.845, 5.535], [2.392, 4.998, 7.797], [1.497, 0.057, 12.204], [5.97, 6.941, 9.83], [9.272, 4.737, 11.177], [2.43, 1.911, 6.052], [2.764, 10.098, 11.263], [4.443, 3.38, 10.489], [3.041, 0.59, 10.025], [4.439, 0.126, 7.896], [1.772, 4.357, 11.612], [9.932, 1.533, 7.551], [6.151, 7.942, 16.595], [8.208, 0.702, 11.431], [4.373, 6.942, 11.972], [4.771, 2.489, 9.074], [3.171, 7.819, 16.374], [5.346, 4.676, 10.817], [3.667, 1.329, 8.698], [3.253, 6.423, 9.746], [2.744, 3.464, 5.624], [8.448, 7.494, 6.85], [2.376, 2.016, 19.288], [2.084, 6.938, 15.543], [3.612, 7.319, 6.58], [9.081, 7.804, 13.136], [7.721, 10.218, 6.112], [0.664, 5.128, 5.931], [2.115, 6.365, 8.629], [6.062, 6.389, 8.319], [7.354, 7.248, 15.734], [2.249, 4.91, 6.172], [8.604, 1.15, 8.405], [9.87, 1.815, 5.948], [2.867, 3.791, 10.525], [10.187, 8.489, 10.53], [9.003, 6.198, 10.445], [9.361, 3.34, 5.61], [0.924, 1.578, 5.483], [7.606, 2.42, 8.22], [9.434, 7.773, 8.128], [8.337, 8.736, 5.81], [9.877, 7.217, 9.567], [4.711, 6.505, 7.458], [4.766, 2.355, 11.699], [7.852, 10.403, 7.724], [6.798, -0.08, 11.302], [9.651, 4.77, 6.354], [9.295, 4.494, 7.926], [0.708, 6.385, 9.312], [6.132, 10.405, 5.766], [3.072, 6.178, 5.524], [4.277, 0.985, 17.812], [4.128, 8.732, 5.994], [7.008, 7.414, 7.544], [8.808, 6.131, 6.02], [6.715, 4.896, 8.308], [2.352, 7.602, 7.59], [6.724, 7.546, 18.09], [8.712, 0.802, 5.368], [2.471, 8.541, 10.897], [2.51, 1.845, 7.679], [8.896, 0.936, 9.989], [6.818, 6.465, 12.311], [0.282, 4.155, 11.001], [8.629, 1.161, 25.196], [3.232, 6.178, 21.083], [8.431, 9.965, 21.013], [4.683, 2.952, 19.596], [4.631, 1.143, 21.486], [8.599, 2.911, 23.242], [9.718, 6.25, 15.515], [2.57, 8.226, 17.781], [0.944, 8.147, 25.27], [4.295, 8.077, 21.588], [10.112, 2.79, 19.626], [1.984, 4.421, 20.914], [4.753, 4.649, 23.726], [8.632, 8.153, 25.206], [8.596, 9.9, 23.25], [0.59, 6.454, 17.578], [5.873, 2.902, 23.43], [3.383, 1.153, 25.208], [8.602, 6.411, 23.24], [7.393, 1.324, 20.879], [0.629, 6.405, 23.44], [3.226, 2.81, 21.084], [4.63, 9.731, 19.662], [9.519, 4.858, 21.486], [3.385, 8.144, 25.196], [7.343, 6.402, 24.822], [2.022, 1.151, 21.516], [10.009, 4.657, 23.727], [9.607, 8.529, 17.284], [4.509, 4.61, 21.574], [7.338, 2.906, 24.822], [3.35, 6.382, 23.248], [8.742, 2.835, 21.149], [0.761, 0.862, 19.91], [10.009, 8.152, 23.739], [3.344, 9.906, 23.251], [3.344, 2.893, 23.242], [3.383, 4.64, 25.202], [10.01, 1.154, 23.734], [0.942, 1.155, 25.264], [0.94, 4.655, 25.26], [7.34, 9.904, 24.83], [3.365, 9.99, 21.187], [9.409, 6.806, 19.397], [0.621, 2.904, 23.444], [2.094, 9.9, 24.839], [6.194, 8.15, 25.254], [0.622, 9.902, 23.456], [0.672, 4.959, 19.266], [5.89, 8.104, 19.935], [6.188, 4.653, 25.251], [6.52, 4.877, 14.571], [8.63, 4.661, 25.193], [8.717, 6.492, 17.368], [5.808, 0.989, 19.446], [4.531, 6.413, 19.582], [7.545, 3.656, 19.806], [2.092, 6.396, 24.833], [0.818, 8.291, 18.83], [1.545, 6.73, 20.034], [4.752, 1.154, 23.732], [9.748, 8.121, 21.662], [6.19, 1.159, 25.255], [9.844, 1.09, 21.593], [6.947, 6.123, 20.392], [4.761, 8.148, 23.729], [8.46, 3.013, 18.021], [5.868, 9.903, 23.445], [9.834, 9.824, 19.653], [2.093, 2.9, 24.831], [5.875, 6.399, 23.431], [1.289, 8.377, 13.408], [2.038, 3.56, 12.969], [8.614, 6.64, 21.159], [8.965, 4.81, 12.75], [5.926, 9.527, 16.407], [8.673, 0.098, 15.255], [4.658, 4.424, 17.57], [5.768, 4.729, 19.291], [9.608, 4.637, 17.865], [8.344, 1.686, 14.416], [4.684, 7.222, 16.368], [6.057, 3.847, 16.128], [3.085, 1.127, 14.354], [7.936, 6.123, 13.885], [1.009, -0.157, 17.916], [3.38, 9.223, 15.42], [4.666, 0.546, 15.946], [0.764, -0.121, 15.198], [6.601, 2.129, 17.903], [3.953, 10.038, 12.396], [5.544, 0.841, 12.552], [1.755, 9.465, 20.23], [7.297, 8.242, 21.411], [1.162, 4.542, 15.52], [7.734, 1.896, 12.493], [7.964, 2.89, 15.809], [2.007, 2.215, 16.573], [1.494, 2.802, 14.706], [10.025, -0.222, 16.764], [9.301, 1.248, 17.603], [1.912, 5.986, 11.889], [4.456, 2.642, 15.926], [10.273, 8.868, 12.36], [7.169, 4.91, 17.567], [2.154, 4.337, 18.219], [10.118, 2.227, 14.256], [7.049, 9.831, 19.482], [3.319, 2.875, 17.73], [6.166, 1.098, 14.449], [2.172, 9.982, 14.093]]}, "run_times": ["melt and quench of 2 cells with the learned potential PET-MAD, 64 runs (183 atoms): 2,191 to 5,471 s each on 4 vCPUs (AMD EPYC, Intel Xeon).", "r²SCAN relaxation, 128 runs (183 atoms): 156 to 1,100 s each on 16 vCPUs (AMD EPYC, Intel Xeon).", "HSE06 single point, 4 runs (183 atoms): 549 to 808 s each on 16 vCPUs (AMD EPYC)."]}